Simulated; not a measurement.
{"formula": "Gd2H2Br3Cl", "space_group": "P3m1", "property": "effective masses", "method": {"name": "r²SCAN+rVV10 without spin–orbit coupling or phonons, as the bare bands' conductivity masses, averaged over each edge's carriers at 300 K", "program": "The DFT code and BoltzTraP2 26.3.1"}, "notes": ["A carrier's mass is the harmonic mean over directions.", "The distance to the next band is the least at one k-point, among the states within 0.1 eV of the edge.", "The masses are averaged over magnetic domains.", "Spin–orbit coupling on its heavy atoms can change the masses markedly.", "The moments are held in their order, which a real crystal may have lost at 300 K. Another order, even of nearly the same energy, can halve or double a heavy mass.", "Values are capped at 50 mₑ. A heavier mass is only rough, and the interpolation's noise can make it far too light.", "The remaining notes are on the crystal's structure and ground state.", "The gap of a halide in r²SCAN+rVV10 is typically 25 to 35% too narrow, by our tests.", "r²SCAN+rVV10 can choose the wrong magnetic order, or give one to a crystal that really has none."], "caution": "Some of these results are doubtful; see the notes after them.", "structure": {"cell": {"a": 3.843, "c": 13.713}, "sites": [["Gd", "1a", 0, 0, 0], ["Gd", "1a", 0, 0, 0.4882], ["H", "1b", "1/3", "2/3", 0.4896], ["H", "1c", "2/3", "1/3", -0.0001], ["Br", "1b", "1/3", "2/3", 0.1403], ["Br", "1b", "1/3", "2/3", 0.8596], ["Br", "1c", "2/3", "1/3", 0.6292], ["Cl", "1c", "2/3", "1/3", 0.3622]], "relaxed_in": "r²SCAN+rVV10", "starting_structure": "a calculated one from the Open Quantum Materials Database"}, "values": {"electron_mass_mₑ": "over 50", "electron_masses_by_direction_mₑ": {"in the ab plane": "over 50", "along c": "over 50"}, "electron_density_of_states_mass_mₑ": 21, "effective_density_of_conduction_states_at_300_K_per_cm3": 2.4e+21, "distance_to_the_next_conduction_band_of_its_spin_eV": 0.0, "hole_mass_mₑ": 2.0, "hole_masses_by_direction_mₑ": {"in the ab plane": 2.1, "along c": 1.8}, "hole_density_of_states_mass_mₑ": 2.4, "effective_density_of_valence_states_at_300_K_per_cm3": 9.6e+19, "distance_to_the_next_valence_band_of_its_spin_eV": 0.18}, "ground_state": {"method": "r²SCAN+rVV10", "program": "dft", "energy_above_hull_meV_per_atom": 0, "magnetic_order": "antiferromagnetic"}, "notes_on_the_results": {"notes": ["Electrons: 60 mₑ in the ab plane and over 23000 along c, with a harmonic mean of 90. Their density-of-states mass, with all bands and valleys, is 20.6 mₑ. At the edge's own wavevector, the next band of its spin lies 0.11 eV higher. Among the states within 0.1 eV of the edge, that vertical distance falls to zero.", "HSE06 puts a band edge in another valley, so the masses may differ from these.", "The conduction bottom is probably gadolinium's empty 4f level, as it chiefly was in 161 of the 162 similar crystals with such heavy electrons whose edges we analysed. The electrons' masses then depend strongly on where that level falls, and in one repeat a second code's was nearly three times as heavy.", "The magnetic cell is twice as large as the crystal's primitive cell. That folds the bands, so the next band can be the same one, brought from another wavevector."], "on_the_method": {"known_error": "We have no test on magnets or on bands as narrow as its electrons', whose masses depend strongly on the functional, and whose real carriers often hop as small polarons."}}, "run_times": {"this_property": ["r²SCAN+rVV10 single point with band energies, 5 runs (16 atoms, 144 k-points, spin-polarised): from 19 s (bands at 50 k-points) to 2.2 min (bands at 320 k-points) on 16 vCPUs, summing to 7.5 min.", "BoltzTraP2, band interpolation and Boltzmann transport (16 atoms, 32 bands, 454 irreducible k-points): 9 s on 4 vCPUs (AMD EPYC).", "Together these used 2.0 vCPU-hours."]}}